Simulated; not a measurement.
{"material": "amorphous SiO₂/largely crystalline HfO₂ with an oxide layer of 75% Li and 25% Pr", "family": "dipole layers between amorphous silica and largely crystalline hafnia", "design": {"dopant": "Pr", "codopant": "Li", "share": 75}, "added_cations_1e14_per_cm2": {"Li": 5.44, "Pr": 1.81}, "method": "Learned potentials made this structure. NEP89 quenched the two films, and PET-MAD relaxed them, and then, with every mass set to 25 u, melted the middle of the stack at 5000 K, held it at 3200 K for 4.5 ps, cooled it to 1400 K in 9 ps and then to 100 K, and relaxed it. r²SCAN in our DFT code at 500 eV (PAW, Γ point, dipole correction) then relaxed it for up to 12 steps, towards 0.12 eV/Å. Atoms tagged 0 stayed where the potentials put them, and those tagged 2 moved as one body. The undoped stacks' and crystalline oxides' values were calculated beforehand in our DFT code, with the same PAW files. A threshold shift is the vacuum step of a blank, which is the same stack with a layer of HfO₂, less this stack's. The learned potential is poor for open 4f shells, so it melted La in place of Pr, and only the DFT relaxation tells the two apart. There Pr is trivalent, with its 4f electrons held in the core, so their levels are left out of the gap.", "check_against_measurements": "This method missed its check: for six elements, differences between mean shifts were 0.32 V off, where 0.25 was allowed and predicting no change gives 0.44. That supports a large change's direction, and not its size. The other quantities are unchecked. No measured shift was compared for Li. No measured shift was compared for Pr.", "limits": "There is no silicon channel, gate metal or fixed charge, and the layer was put at the interface by hand. The potentials have no explicit long-range electrostatics. PET-MAD's energies favour large dipoles more than r²SCAN's do, so it probably exaggerates differences between layers. The slab's free faces can set its gap. The melt's height is fixed by an assumed volume for each oxide, which the added thickness mostly repeats.", "note": "This is one small glass. Its step scatters from glass to glass by 0.6 to 1.2 V, depending on the layer, so only the mean of many is a prediction. A state's shares are as our DFT code divides it among the atoms, and another division would give other shares.", "caution": "Some of these results are doubtful; see the notes after them.", "zero_of_the_shifts": "The blank only adds HfO₂ to HfO₂, which should shift nothing, yet its vacuum step lies 0.26 ± 0.05 V from that of the stack with no layer, for an unknown cause. So the zero of these shifts is unsure by about that much, and those from the blank were mostly more negative than the measured ones.", "threshold_shift_of_all_cells_V": {"mean": -0.906, "standard_error": 0.068, "cells": 128, "mean_from_the_stack_with_no_layer": -0.641}, "r2SCAN": {"vacuum_step_hafnia_less_silica_eV": -0.618, "slab_gap_eV": 3.968, "highest_filled_state_shares": {"Si": 0.0, "O": 0.95, "Hf": 0.05, "Pr": 0.0, "Li": 0.0}, "lowest_empty_state_shares": {"Si": 0.0, "O": 0.44, "Hf": 0.55, "Pr": 0.0, "Li": 0.01}, "threshold_shift_V": -0.908, "largest_force_left_eV_per_angstrom": 0.042, "dopants": {"Li": {"effective_coordination_number": 2.65, "oxygen_bond_angstrom": 1.954, "share_of_its_oxygens_on_Si": 0.75, "share_of_its_oxygens_on_Hf": 0.38}, "Pr": {"effective_coordination_number": 5.46, "oxygen_bond_angstrom": 2.401, "share_of_its_oxygens_on_Si": 0.6, "share_of_its_oxygens_on_Hf": 0.4}}, "Si_O_Si_bridges": 43, "oxygens_on_one_Si": 10, "O_O_bonds": 0}, "structure_from_the_learned_potentials": {"cell_angstrom": [10.5, 10.5, 28.0], "elements": "Si Si O O Si O Si O Si Si O O O O O O Si O O Si O O Si O O O O O Si O O O O Si O O Si Si O O Si O Si Si O O Si Si O O O O O O Si O O O O O O O Si O O Si O Si Si O O Si O O O Hf Hf O Hf Hf O Hf Hf O O O O O O Hf O O O O O O O O O Hf Hf O O O Hf Hf O O O Hf O O O O Hf O Hf O O Hf Hf O Hf Hf Hf Hf O O O O O Hf O Hf O O O O O Hf O O O Hf O O Pr O O Li Li Li Li O O Pr Li Li", "tags": "10101111000111100010000110110000000110011110001110101001110001100001000111221222111212212211122122212112111212222121112212112121112222112121112211111111111111", "positions_angstrom": [[1.136, 1.115, 12.547], [3.743, 7.962, 6.274], [6.711, 8.532, 15.355], [6.683, 7.696, 8.169], [9.56, 6.493, 13.165], [1.159, 7.755, 9.648], [7.91, 9.98, 10.982], [2.714, 5.63, 9.344], [7.82, 4.75, 7.327], [2.595, 2.684, 7.603], [5.491, 1.182, 6.44], [4.896, 2.533, 12.299], [4.463, 4.905, 13.214], [9.382, 9.372, 10.5], [6.822, 9.756, 9.75], [7.615, 5.301, 8.845], [2.109, 6.927, 8.583], [10.08, 1.79, 8.439], [6.28, 6.802, 10.606], [6.416, 6.373, 9.053], [4.412, 10.348, 8.402], [3.906, 3.559, 7.922], [4.159, 0.345, 6.866], [8.586, 6.594, 14.493], [6.307, 6.96, 13.263], [9.396, 4.462, 7.163], [0.96, 9.199, 15.36], [4.716, 0.448, 10.851], [6.806, 7.455, 6.557], [1.114, 6.364, 7.451], [6.284, 1.548, 8.936], [2.072, 2.208, 9.039], [2.573, 7.153, 5.421], [4.028, 4.717, 9.043], [5.128, 5.672, 8.39], [0.523, 2.206, 13.556], [10.475, 8.887, 9.402], [6.64, 1.864, 7.371], [7.368, 5.939, 6.301], [2.444, 3.994, 11.984], [1.218, 8.865, 13.811], [10.306, 5.067, 13.054], [6.997, 7.064, 14.747], [9.496, 8.738, 6.629], [3.752, 9.564, 5.974], [1.523, 3.654, 6.93], [4.365, 0.974, 12.366], [0.78, 1.302, 9.454], [4.604, 4.211, 10.468], [0.493, 5.216, 5.234], [8.576, 6.618, 11.881], [6.892, 3.44, 7.094], [2.751, 1.028, 12.5], [9.544, 8.254, 8.19], [1.056, 6.641, 5.859], [7.374, 8.889, 12.065], [0.91, 10.211, 9.148], [0.568, 1.58, 11.043], [3.296, 7.754, 7.838], [2.926, 1.389, 6.712], [8.011, 1.134, 6.974], [0.647, 10.113, 12.922], [4.049, 3.916, 12.008], [10.473, 7.84, 5.676], [5.292, 7.533, 5.941], [9.605, 1.288, 6.945], [10.063, 10.273, 6.564], [5.532, 0.19, 9.513], [0.107, 3.94, 6.226], [7.954, 8.522, 6.087], [10.096, 2.412, 5.837], [7.103, 7.314, 11.902], [5.751, 2.052, 19.105], [8.501, 9.124, 18.856], [1.926, 3.814, 20.95], [8.645, 0.313, 22.331], [7.181, 2.047, 16.972], [4.644, 7.319, 20.756], [3.399, 0.315, 22.341], [6.06, 2.064, 21.231], [3.031, 7.348, 17.0], [1.724, 9.072, 17.341], [1.877, 2.03, 17.58], [9.896, 3.817, 20.745], [0.542, 2.076, 19.158], [9.895, 0.316, 20.749], [4.695, 2.068, 22.707], [5.733, 8.882, 18.794], [4.644, 0.319, 20.753], [0.812, 5.565, 21.231], [1.406, 5.315, 15.353], [7.945, 7.266, 17.284], [0.46, 3.548, 17.058], [9.893, 7.316, 20.746], [1.925, 7.317, 20.951], [5.876, 0.403, 17.084], [9.943, 2.068, 22.705], [7.503, 9.066, 22.755], [7.502, 5.561, 22.76], [7.136, 9.207, 17.256], [6.059, 9.065, 21.233], [3.197, 9.088, 18.901], [5.828, 3.691, 17.089], [2.252, 2.065, 22.766], [9.544, 7.312, 18.663], [9.64, 0.33, 18.633], [5.745, 5.678, 18.964], [2.253, 9.066, 22.766], [0.529, 9.13, 19.054], [3.397, 7.315, 22.343], [7.174, 0.315, 20.939], [4.645, 3.822, 20.755], [1.924, 0.315, 20.953], [3.257, 5.548, 18.841], [0.812, 2.065, 21.235], [8.45, 0.166, 16.836], [7.099, 5.408, 17.485], [8.538, 5.5, 18.979], [9.944, 9.061, 22.705], [8.648, 7.312, 22.332], [9.687, 3.795, 18.646], [7.501, 2.063, 22.754], [4.456, 0.341, 18.586], [4.186, 7.346, 18.716], [0.811, 9.064, 21.234], [1.788, 5.575, 17.303], [7.175, 3.815, 20.941], [0.25, 7.6, 13.28], [8.508, 2.059, 18.595], [3.266, 2.032, 19.013], [7.171, 7.313, 20.947], [3.397, 3.815, 22.342], [9.943, 5.562, 22.702], [8.648, 3.812, 22.33], [3.018, 0.344, 17.083], [0.514, 0.46, 17.16], [4.694, 5.566, 22.717], [8.422, 3.994, 16.943], [2.251, 5.566, 22.762], [4.425, 3.747, 18.611], [0.466, 7.294, 17.273], [0.562, 5.432, 19.031], [4.696, 9.068, 22.712], [6.057, 5.563, 21.238], [5.154, 0.217, 13.493], [7.772, 2.208, 15.097], [9.809, 3.652, 14.965], [7.796, 0.933, 11.605], [3.0, 3.72, 17.113], [0.655, 3.607, 12.007], [6.681, 2.266, 10.925], [4.473, 9.141, 14.09], [5.384, 4.488, 14.818], [6.303, 5.914, 15.643], [2.718, 8.34, 13.573], [2.32, 5.927, 13.473], [10.018, 10.459, 15.642], [6.981, 0.958, 13.626]]}, "structure_after_r2SCAN": {"cell_angstrom": [10.5, 10.5, 28.0], "elements": "Si Si O O Si O Si O Si Si O O O O O O Si O O Si O O Si O O O O O Si O O O O Si O O Si Si O O Si O Si Si O O Si Si O O O O O O Si O O O O O O O Si O O Si O Si Si O O Si O O O Hf Hf O Hf Hf O Hf Hf O O O O O O Hf O O O O O O O O O Hf Hf O O O Hf Hf O O O Hf O O O O Hf O Hf O O Hf Hf O Hf Hf Hf Hf O O O O O Hf O Hf O O O O O Hf O O O Hf O O Pr O O Li Li Li Li O O Pr Li Li", "tags": "10101111000111100010000110110000000110011110001110101001110001100001000111221222111212212211122122212112111212222121112212112121112222112121112211111111111111", "positions_angstrom": [[1.194, 0.853, 12.49], [3.743, 7.962, 6.274], [6.699, 8.093, 15.295], [6.683, 7.696, 8.169], [9.587, 6.201, 13.014], [1.172, 7.745, 9.65], [7.939, 9.891, 10.964], [2.716, 5.627, 9.34], [7.82, 4.75, 7.327], [2.595, 2.684, 7.603], [5.491, 1.182, 6.44], [4.938, 2.344, 12.172], [4.436, 4.638, 13.235], [9.43, 9.337, 10.508], [6.911, 9.737, 9.674], [7.615, 5.301, 8.845], [2.109, 6.927, 8.583], [10.08, 1.79, 8.439], [6.245, 6.789, 10.586], [6.416, 6.373, 9.053], [4.412, 10.348, 8.402], [3.906, 3.559, 7.922], [4.159, 0.345, 6.866], [8.636, 6.253, 14.357], [6.358, 6.699, 13.166], [9.396, 4.462, 7.163], [1.02, 8.775, 15.199], [4.781, 0.221, 10.841], [6.806, 7.455, 6.557], [1.114, 6.364, 7.451], [6.284, 1.548, 8.936], [2.072, 2.208, 9.039], [2.573, 7.153, 5.421], [4.028, 4.717, 9.043], [5.128, 5.672, 8.39], [0.573, 1.887, 13.536], [10.495, 8.867, 9.39], [6.64, 1.864, 7.371], [7.368, 5.939, 6.301], [2.465, 3.77, 11.88], [1.293, 8.535, 13.641], [10.3, 4.764, 12.89], [7.036, 6.655, 14.655], [9.496, 8.738, 6.629], [3.752, 9.564, 5.974], [1.523, 3.654, 6.93], [4.416, 0.781, 12.33], [0.799, 1.257, 9.417], [4.624, 4.175, 10.45], [0.493, 5.216, 5.234], [8.604, 6.469, 11.749], [6.892, 3.44, 7.094], [2.804, 0.829, 12.439], [9.544, 8.254, 8.19], [1.056, 6.641, 5.859], [7.403, 8.768, 12.024], [0.924, 10.18, 9.059], [0.606, 1.42, 11.021], [3.296, 7.754, 7.838], [2.926, 1.389, 6.712], [8.011, 1.134, 6.974], [0.754, 9.818, 12.778], [4.069, 3.73, 11.952], [10.473, 7.84, 5.676], [5.292, 7.533, 5.941], [9.605, 1.288, 6.945], [10.063, 10.273, 6.564], [5.588, 0.137, 9.478], [0.107, 3.94, 6.226], [7.954, 8.522, 6.087], [10.096, 2.412, 5.837], [7.146, 7.191, 11.857], [5.786, 1.559, 18.96], [8.545, 8.621, 18.748], [1.959, 3.292, 20.802], [8.678, -0.21, 22.184], [7.25, 1.56, 16.826], [4.677, 6.796, 20.609], [3.432, -0.207, 22.194], [6.093, 1.542, 21.083], [3.079, 6.825, 16.843], [1.769, 8.568, 17.199], [1.924, 1.524, 17.419], [9.929, 3.295, 20.598], [0.591, 1.568, 19.007], [9.928, -0.206, 20.602], [4.728, 1.546, 22.56], [5.765, 8.382, 18.682], [4.678, -0.204, 20.606], [0.845, 5.043, 21.084], [1.377, 4.836, 15.239], [8.003, 6.776, 17.144], [0.497, 3.031, 16.908], [9.927, 6.794, 20.599], [1.958, 6.795, 20.804], [5.934, -0.081, 16.975], [9.976, 1.545, 22.558], [7.536, 8.544, 22.608], [7.535, 5.038, 22.613], [7.179, 8.727, 17.173], [6.093, 8.543, 21.086], [3.226, 8.57, 18.744], [5.87, 3.205, 16.927], [2.285, 1.543, 22.619], [9.589, 6.812, 18.521], [9.69, -0.176, 18.497], [5.777, 5.161, 18.818], [2.286, 8.543, 22.618], [0.57, 8.612, 18.909], [3.43, 6.793, 22.195], [7.207, -0.208, 20.792], [4.678, 3.3, 20.608], [1.958, -0.207, 20.805], [3.288, 5.042, 18.712], [0.845, 1.542, 21.087], [8.501, -0.334, 16.712], [7.149, 4.924, 17.355], [8.572, 4.999, 18.85], [9.977, 8.539, 22.558], [8.682, 6.789, 22.185], [9.729, 3.288, 18.505], [7.534, 1.54, 22.607], [4.495, -0.162, 18.437], [4.221, 6.833, 18.579], [0.844, 8.542, 21.087], [1.828, 5.072, 17.179], [7.208, 3.293, 20.793], [0.305, 7.282, 13.106], [8.556, 1.559, 18.455], [3.304, 1.526, 18.848], [7.204, 6.791, 20.8], [3.43, 3.292, 22.194], [9.976, 5.04, 22.555], [8.681, 3.29, 22.183], [3.076, -0.167, 16.929], [0.571, -0.058, 17.036], [4.727, 5.044, 22.57], [8.464, 3.516, 16.816], [2.284, 5.043, 22.614], [4.472, 3.24, 18.46], [0.509, 6.8, 17.123], [0.601, 4.924, 18.879], [4.729, 8.545, 22.564], [6.09, 5.04, 21.091], [5.174, 0.023, 13.474], [7.872, 1.749, 14.975], [9.848, 3.331, 14.848], [7.811, 0.825, 11.624], [3.051, 3.228, 16.958], [0.68, 3.332, 11.908], [6.706, 2.188, 11.007], [4.551, 8.833, 13.928], [5.284, 4.05, 14.864], [6.388, 5.437, 15.487], [2.784, 7.997, 13.382], [2.286, 5.617, 13.403], [10.048, 10.016, 15.524], [7.061, 0.642, 13.561]]}, "notes_on_the_results": {"known_limit": "Where our DFT code holds a lanthanide's 4f shell in the core, it uses pslibrary's PAW files with an added f projector. That projector was set by agreement with VASP, so a repeat in VASP isn't wholly independent. "}, "run_times": ["melt and quench of 2 cells with the learned potential PET-MAD, 64 runs (158 atoms): 2,025 to 6,160 s each on 4 vCPUs (AMD EPYC, Intel Xeon).", "r²SCAN relaxation in our DFT code, 128 runs (158 atoms): 114 to 981 s each on 16 vCPUs (AMD EPYC, Intel Xeon).", "HSE06 single point in our DFT code, 4 runs (158 atoms): 711 to 928 s each on 16 vCPUs (Intel Xeon)."]}